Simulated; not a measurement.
{"formula": "PtSeBr2", "space_group": "P-1", "property": "relaxed structure and formation energy", "method": {"name": "r²SCAN+rVV10", "program": "our DFT code", "known_error": "On layered crystals in our tests, it missed measured formation enthalpies by 0.08 eV per atom and volumes by 1.9% on average. Its competing phases and elements may have used any of our builds. Put on one zero, their energies agreed within 0.13 meV per atom in nine of ten, but about one magnetic run in fifty ended in another state."}, "notes": ["A learned potential took the relaxation's first steps, and DFT finished it. No distortion of lower symmetry was looked for, except any that an order of spins or orbitals brings, so the crystal may be unstable against one.", "The values with spin–orbit coupling rest on a further run, with no atom moved. All the others leave it out. In our tests on six compounds, our DFT code and VASP differed by 0.01 eV per atom on average in the coupling's effect on the formation energy.", "The hull is built from a list of measured and predicted phases of these elements, in the same method. Most of those were relaxed by a learned potential and then loosely by DFT, which in a few left the potential's cell as it was.", "In our tests the cohesive energies of 22 transition metals missed by 0.4 eV per atom on average, and a compound carries its elements' errors in proportion.", "A label such as Br1 counts that element's sites, in the structure's order.", "The formation energy is relative to fcc Pt, trigonal Se and solid Br₂.", "Our list of phases has no other structure of this formula, so none was compared.", "In our tests on compounds of Rh, Ir, Pd, Pt or Au with oxygen or a halogen, the gap in r²SCAN+rVV10 was typically 30 to 50% narrower than HSE06's, which may itself be too wide."], "values": {"formation_energy_eV_per_atom": -0.305, "energy_above_hull_meV_per_atom": 59, "cohesive_energy_eV_per_atom": 3.25, "band_gap_eV": 1.26, "gap_is_direct": false, "least_direct_gap_eV": 1.33, "density_g_per_cm3": 7.04, "volume_Å3_per_atom": 25.57, "magnetic_order": "none", "formation_energy_with_spin_orbit_eV_per_atom": -0.286, "band_gap_with_spin_orbit_eV": 1.18, "least_direct_gap_with_spin_orbit_eV": 1.23, "dimensions_of_bonding": 2, "is_polar": false, "nearest_neighbours_Å": {"Pt–Se": 2.39, "Se–Br": 2.43, "Pt–Br": 2.51}, "neighbours": {"Pt": "3 Se (1 at 2.39, 1 at 2.40 and 1 at 3.00 Å) and 3 Br (1 at 2.51, 1 at 2.53 and 1 at 3.42 Å) [1 more Br at 3.72 Å]", "Se": "3 Pt (1 at 2.39, 1 at 2.40 and 1 at 3.00 Å) and 1 Br at 2.43 Å", "Br1": "3 Pt (1 at 2.51, 1 at 2.53 and 1 at 3.42 Å, the nearest two 95° apart)", "Br2": "1 Se at 2.43 Å"}, "shortest_distances_of_other_pairs_Å": {"Pt–Pt": 3.55}, "lowest_mixture_of_other_formulas": [{"formula": "PtSeBr", "space_group": "P4_2/mmc", "share_of_atoms": 0.375, "formation_energy_eV_per_atom": -0.392, "structure_is_from": "OQMD"}, {"formula": "PtBr4", "space_group": "Pbca", "share_of_atoms": 0.312, "formation_energy_eV_per_atom": -0.318, "structure_is_by_analogy": true}, {"formula": "PtSe2Br2", "space_group": "C2/m", "share_of_atoms": 0.312, "formation_energy_eV_per_atom": -0.378, "structure_is_by_analogy": true}], "energy_above_that_mixture_meV_per_atom": 59}, "structure": {"cell": {"a": 3.991, "b": 6.792, "c": 8.085, "alpha": 72.08, "beta": 82.12, "gamma": 79.98}, "sites": [["Pt", "2i", 0.2327, 0.2373, 0.0017], ["Se", "2i", 0.3459, 0.0037, 0.8251], ["Br", "2i", 0.1307, 0.4684, 0.1992], ["Br", "2i", 0.3308, 0.7937, 0.4283]], "relaxed_in": "r²SCAN+rVV10", "before_relaxation": {"source": "a calculated one from the Alexandria database", "space_group": "P-1", "cell": {"a": 4.262, "b": 6.964, "c": 8.902, "alpha": 70.57, "beta": 80.95, "gamma": 77.6}, "sites": [["Pt", "2i", 0.2377, 0.2395, 0.0014], ["Se", "2i", 0.3606, 0.0108, 0.8408], ["Br", "2i", 0.1101, 0.4616, 0.1856], ["Br", "2i", 0.338, 0.8, 0.3982]]}}, "notes_on_the_results": {"notes": ["Through its 3 Br, Pt shares edges with 2 Pt, and corners with 2 Pt (Pt–Br–Pt 83°). That count leaves out Se.", "The strongest bonds, judged by their lengths, form layers, and the shortest contact between those is Br–Br at 3.46 Å.", "No moments survive from a start with parallel spins.", "The band gap is indirect, from a point near k = (0.5, 0.39, 0.39) to the zone-boundary point k = (0.5, 0, 0). The least direct gap lies at a point near k = (0.51, 0.25, 0.32). Here k is in the reciprocal axes of the conventional cell."]}, "run_times": {"relaxation_and_ground_state": ["The learned potential PET-MAD, first guess at the structure, which DFT may not use (8 atoms): 12 s on 4 vCPUs (AMD EPYC).", "Our DFT code, r²SCAN+rVV10 single point (8 atoms, 60 k-points, spin-polarised): 8 s on 16 vCPUs (Intel Xeon).", "Our DFT code, r²SCAN+rVV10 single point (8 atoms, 30 k-points): 11 s on 4 vCPUs (Intel Xeon).", "Our DFT code, r²SCAN+rVV10 relaxation, 2 runs (8 atoms): 6 s (60 k-points, 9 steps) and 10 s (200 k-points, 5 steps) on 16 vCPUs (AMD EPYC).", "Our DFT code, r²SCAN+rVV10 single point with band energies (8 atoms, 60 k-points, bands at 179 k-points): 9 s on 16 vCPUs (Intel Xeon).", "Our DFT code, r²SCAN+rVV10 single point with band energies, 2 runs (8 atoms, 60 k-points): 18 s (bands at 15 k-points) and 23 s (bands at 39 k-points) on 4 vCPUs (Intel Xeon).", "Our DFT code, r²SCAN+rVV10+SOC single point with band energies (8 atoms, 30 k-points, bands at 15 k-points): 6 s on 16 vCPUs (AMD EPYC).", "Together these used 15 vCPU-minutes."]}}